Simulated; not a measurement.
{"formula": "Pb3AlF9·H2O", "space_group": "P-1", "property": "orbital make-up of the electronic states", "method": {"name": "r²SCAN, with Löwdin's projections of the states", "program": "our DFT code", "known_error": "In our tests on 61 crystals, our DFT code and VASP agreed within 0.05 eV on a centre and 1 point on a share nine times in ten, but another choice of orbitals often changes a share by 10 to 60% of itself, and typically moves a centre by 0.1 eV, or by 0.3 for an early metal's d and 0.7 for a metal's p."}, "notes": ["Our DFT code projects the states on free atoms' orbitals, made orthogonal by Löwdin's method, and our own script averages over energy, so counts and shares are approximate.", "A shell's centre is the mean energy of the middle 80% of its filled states, over all its element's atoms, and its marks are the means around their 10% and 90% points. Its count includes its share of the bonds, so a formally empty shell has one too.", "What a shell has below the lowest energy that is counted, as in the 2s bands of N, O and F, is left out, so its count can be short.", "Energies are from the valence-band top, and states are counted down to −12 eV, or −17 for Pb 6s. A shell may have gaps between its marks, so its centre is a mean and needn't be a level. Weight in a distant band can pull a mark far out, and the centre too.", "The shares of the highest filled and the lowest empty state are means over any states that are degenerate with them. Those within 0.3 eV can differ, since a flatter band nearby can outweigh that state.", "The rest of the states lies in shells that aren't named, such as most elements' outer s, or in no orbital, as between the atoms.", "These states are calculated without spin–orbit coupling, which would split Pb 6p.", "The remaining notes are on the crystal's structure and ground state.", "The gap of a halide in r²SCAN is typically 25 to 35% too narrow, by our tests.", "With spin–orbit coupling a gap in r²SCAN is usually too narrow, so it needn't be nearer the real one than the gap without."], "values": {"filled_shells": {"Pb 6s": {"electrons_per_atom": 1.9, "centre_eV": -4.3, "lower_mark_eV": -6.5, "upper_mark_eV": -0.3}, "Pb 6p": {"electrons_per_atom": 0.7, "centre_eV": -3.35, "lower_mark_eV": -4.6, "upper_mark_eV": -1.7}, "Al 3p": {"electrons_per_atom": 0.5, "centre_eV": -4.15, "lower_mark_eV": -5.4, "upper_mark_eV": -2.9}, "O 2p": {"electrons_per_atom": 5.0, "centre_eV": -3.56, "lower_mark_eV": -7.1, "upper_mark_eV": -0.8}, "H 1s": {"electrons_per_atom": 0.3, "centre_eV": -6.58, "lower_mark_eV": -7.1, "upper_mark_eV": -3.8}, "F 2p": {"electrons_per_atom": 5.6, "centre_eV": -2.73, "lower_mark_eV": -4.8, "upper_mark_eV": -1.4}}, "shares_within_0.3_eV_of_the_valence_band_top_percent": {"F 2p": 35, "O 2p": 31, "Pb 6s": 31, "Pb 6p": 1, "the rest": 1}, "shares_within_0.3_eV_of_the_conduction_band_bottom_percent": {"Pb 6p": 78, "F 2p": 9, "Pb 6s": 1, "the rest": 11}, "shares_of_the_highest_filled_state_percent": {"O 2p": 34, "F 2p": 32, "Pb 6s": 31, "Pb 6p": 1, "the rest": 1}, "shares_of_the_lowest_empty_state_percent": {"Pb 6p": 81, "F 2p": 6, "Pb 6s": 1, "the rest": 12}}, "structure": {"cell": {"a": 5.645, "b": 5.87, "c": 12.663, "alpha": 99.12, "beta": 93.82, "gamma": 90.72}, "sites": [["Pb", "2i", 0.1884, 0.3775, 0.1343], ["Pb", "2i", 0.2301, 0.989, 0.3834], ["Pb", "2i", 0.2533, 0.5557, 0.6192], ["Al", "2i", 0.3011, 0.1218, 0.8074], ["O", "2i", 0.1605, 0.7207, 0.0174], ["H", "2i", 0.1, 0.8395, 0.0717], ["H", "2i", 0.3287, 0.7603, 0.0144], ["F", "2i", -0.0036, 0.2595, 0.51], ["F", "2i", 0.0256, 0.9842, 0.8336], ["F", "2i", 0.1292, 0.3775, 0.7919], ["F", "2i", 0.1617, 0.369, 0.3278], ["F", "2i", 0.231, 0.0185, 0.664], ["F", "2i", 0.3687, 0.2184, 0.9474], ["F", "2i", 0.4422, 0.7234, 0.2283], ["F", "2i", 0.4654, 0.8616, 0.8076], ["F", "2i", 0.4956, 0.2506, 0.5033]], "relaxed_in": "r²SCAN", "starting_structure": "a measured one from the Crystallography Open Database"}, "ground_state": {"method": "r²SCAN", "program": "our DFT code", "energy_above_hull_meV_per_atom": 0, "magnetic_order": "none"}, "run_times": {"this_property": ["Our DFT code, r²SCAN single point with density of states (32 atoms, 75 k-points, 500-point k-mesh for the density of states): 1.9 min on 16 vCPUs (AMD EPYC)."]}}